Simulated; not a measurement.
{"title": "The resistivity that dilute Cl adds to Al2La", "method": "Plane-wave PAW DFT in our DFT code, at 570 eV with a Fermi–Dirac smearing of 0.1 eV. In a small cell of 96 sites, r²SCAN relaxed each defect from one or more shaken starts with no symmetry, and the lowest end was searched for lower electronic and magnetic states in each functional but LAK, which is run without spin, and only where r²SCAN finds no moment. A moment that gains under 0.01 eV is dropped. That form, and up to two within 0.2 eV of it, were then relaxed with their symmetry held in a large cell of 192 sites at the crystal's own lattice, which chose between them. The resistivity is that of a lone defect in the infinite metal, to all orders in the large cell's self-consistent potential (on 3×3×3 k-points), and is averaged over its equivalent sites and orientations. One at.% is one defect for each 100 of the crystal's atoms. PBEsol, RPBE and LAK take the same structure, scaled to their own volume of the crystal. It's the cold, dilute limit, with no phonons, clusters or Kondo effect, and with no spin–orbit coupling unless that is named.", "our tests": "In our r²SCAN tests on about ten symmetric defects in six good metals, a denser mesh or a smearing of 0.04 eV changed the resistivity by at most 2%, and a cell of half the size by at most 4% (or 5% for one very weak scatterer). On 28 impurities' places, about twice as many fresh starts of the same kinds found nothing lower by more than about 0.01 eV, but other kinds of start often did. The functionals' spread is no bound on the error. Every guest between the sites also had a separate search, which began with it in a host atom's place. That found a lower form for about one in twelve, all in compounds, and their records give that form or tell of it. About half of all the guests between the sites also had a wider search in VASP, which led to a form lower than ours for about 4% of them, so some of the rest probably have one too. Where H, B, C, N, O, F, P, S, Cl or Ar stands for a host atom, it was also searched from farther off that site. That found a lower form or pair at about one site in five, as their records say. Other guests had that search only in a few roomy hosts. About 600 of the searched sites also had a wider search in VASP, which led to a still lower form or pair at about 4% of them, so some of the rest probably have one too.", "lab check": "This method passed its lab check on elemental metals. The main method differed from the measured residual resistivities of 67 solutes and vacancies, in 12 elemental metals, by 30% on average, where our limit for passing is 35%. The 6 vacancies were off by a factor of 1.6 on average (5 too high), and the 12 solutes in cobalt by a factor of 1.6 on average (11 too low). The worst was a magnetic solute, too low by a factor of 4.9 in r²SCAN, but within a quarter in three other functionals. The main method differed from 6 less certain values, among them Ru's only two, by a factor of 2.3 on average. We found no measurement for Rh, Ir or a compound.", "host": {"formula": "Al2La", "structure": "C15", "space group": "Fd-3m (227)", "a, b and c in r²SCAN, Å": [8.135, 8.135, 8.135]}, "defects": [{"defect": "Cl between the sites", "the added resistivity in the dilute limit, in µΩ·cm per at.%, as a mean over directions": {"r²SCAN": 39.4, "PBEsol": 37.9, "RPBE": 39.0, "LAK": 41.2}, "the methods' range, as % of their mean": 8, "that resistivity from the small cell, in r²SCAN": {"relaxed": 40.7}, "the relaxed defect, in r²SCAN": {"nearest atoms' distances from it, Å (and those of their sites in the perfect crystal)": ["2 Al at 2.26 (1.72)", "1 La at 2.66 (2.10)"], "largest move of a host atom, Å": 0.56, "swelling of the crystal at a fixed number of sites, Å³, from the stress": 32.0, "Bader charge, e": -1.19, "host atoms' median Bader charges, e": {"La": 1.1, "Al": -0.55}}, "search": {"starts": 4, "of which ended in this form": 4}}, {"defect": "Cl on the La site", "the added resistivity in the dilute limit, in µΩ·cm per at.%, as a mean over directions": {"r²SCAN": 52.7, "PBEsol": 48.3, "RPBE": 52.4, "LAK": 58.1}, "the methods' range, as % of their mean": 19, "that resistivity from the small cell, in r²SCAN": {"relaxed": 57.8, "with the host's atoms left on their sites": 32.7}, "the relaxed defect, in r²SCAN": {"nearest atoms' distances from it, Å (and those of their sites in the perfect crystal)": ["4 La at 3.05 (3.52)", "12 Al at 3.53 (3.37)"], "largest move of a host atom, Å": 0.47, "swelling of the crystal at a fixed number of sites, Å³, from the stress": 5.1, "Bader charge, e": -0.85, "host atoms' median Bader charges, e": {"La": 1.1, "Al": -0.55}}, "search": {"starts": 2, "of which ended in this form": 2}}, {"defect": "Cl bound to a vacancy on the Al site", "the added resistivity in the dilute limit, in µΩ·cm per at.%, as a mean over directions": {"r²SCAN": 41.3, "PBEsol": 38.2, "RPBE": 38.9, "LAK": 41.8}, "the methods' range, as % of their mean": 9, "that resistivity from the small cell, in r²SCAN": {"relaxed": 41.8, "with the host's atoms left on their sites": 34.3}, "the relaxed defect, in r²SCAN": {"nearest atoms' distances from it, Å (and those of their sites in the perfect crystal)": ["1 Al at 2.64 (2.40)", "1 La at 2.89 (2.77)", "2 La at 3.05 (3.07)", "2 Al at 3.11 (2.90)", "2 Al at 3.18 (3.01)"], "largest move of a host atom, Å": 0.25, "distance from the site's middle, Å": 0.68, "swelling of the crystal at a fixed number of sites, Å³, from the stress": 10.7, "Bader charge, e": -0.95, "host atoms' median Bader charges, e": {"La": 1.1, "Al": -0.55}}, "search": {"starts": 2, "of which ended in this form": 2}}], "where it sits": {"about": "Each place's energy over the lowest one's, in eV, with any host atom that it replaces returned to the crystal. Vibrations are left out, and this doesn't say how much dissolves. The energies depend on the host's chemical potentials, and are given at the two outer bounds, where one of its own point defects costs nothing. A compound that forms a second phase first can stop an eV or more short of either. A functional is left out if those defects lack it, or if in it they would form by themselves. A place that is lowest at both bounds is lowest at any composition, and otherwise these don't settle it.", "at the bound that is rich in Al": {"between the sites": {"r²SCAN": 2.87, "PBEsol": 2.55, "RPBE": 2.74}, "on the La site": {"r²SCAN": 0.0, "PBEsol": 0.0, "RPBE": 0.0}, "bound to a vacancy on the Al site": {"r²SCAN": 2.29, "PBEsol": 2.01, "RPBE": 2.12}}, "at the bound that is rich in La": {"between the sites": {"r²SCAN": 1.9, "PBEsol": 1.73, "RPBE": 1.78}, "on the La site": {"r²SCAN": 1.68, "PBEsol": 1.58, "RPBE": 1.33}, "bound to a vacancy on the Al site": {"r²SCAN": 0.0, "PBEsol": 0.0, "RPBE": 0.0}}, "halfway between those": {"between the sites": {"r²SCAN": 1.55, "PBEsol": 1.35, "RPBE": 1.59}, "on the La site": {"r²SCAN": 0.0, "PBEsol": 0.0, "RPBE": 0.0}, "bound to a vacancy on the Al site": {"r²SCAN": 0.3, "PBEsol": 0.22, "RPBE": 0.39}}}, "series": ["The resistivity of Cl between the sites in conductors for wiring", "The resistivity of foreign atoms between the sites of Al2La", "The resistivity of Cl in place of an atom in conductors for wiring", "The resistivity of foreign atoms on the La site of Al2La", "The resistivity of foreign atoms on the Al site of Al2La"], "structures, in r²SCAN": {"crystal": {"primitive vectors, Å": [[0.0, 4.0677, 4.0677], [4.0677, 0.0, 4.0677], [4.0677, 4.0677, 0.0]], "atoms, Å": ["La 0 0 0", "La 2.0338 2.0338 2.0338", "Al 5.0846 5.0846 5.0846", "Al 5.0846 3.0508 3.0508", "Al 3.0508 5.0846 3.0508", "Al 3.0508 3.0508 5.0846"], "supercell, in primitive vectors": [[-2, 2, -2], [2, -2, -2], [-2, -2, 2]]}, "Cl between the sites": {"place in the crystal, Å": [2.034, 2.034, -0.068], "nearest atoms, from there": ["Cl 0 0 0", "Al 1.338 -1.338 -1.236", "Al -1.338 1.338 -1.236", "La 0 0 2.661", "La 2.004 2.004 0.063", "La -2.004 -2.004 0.063", "Al -1.019 -1.019 -3.058", "Al 1.019 1.019 -3.058", "Al 3.087 -1.077 1.091", "Al 1.077 -3.087 1.091", "Al -1.077 3.087 1.091", "Al -3.087 1.077 1.091", "Al -1.042 -3.071 3.132", "Al -3.071 -1.042 3.132", "Al 3.071 1.042 3.132", "Al 1.042 3.071 3.132", "La 0.01 4.102 -1.984", "La -0.01 -4.102 -1.984", "La -4.102 -0.01 -1.984", "La 4.102 0.01 -1.984", "Al 3.175 -3.175 -0.95", "Al -3.175 3.175 -0.95", "La -2.042 2.042 4.136", "La -2.073 2.073 -4.106", "La 2.042 -2.042 4.136", "La 2.073 -2.073 -4.106"]}, "Cl on the La site": {"place in the crystal, Å": [0.0, 0.0, 0.0], "nearest atoms, from there": ["Cl 0 0 0", "La 1.763 -1.763 -1.763", "La -1.763 1.763 -1.763", "La -1.763 -1.763 1.763", "La 1.763 1.763 1.763", "Al 1.107 1.107 -3.164", "Al -1.107 -1.107 -3.164", "Al 1.107 -3.164 1.107", "Al -1.107 -3.164 -1.107", "Al 3.164 1.107 -1.107", "Al 3.164 -1.107 1.107", "Al -3.164 1.107 1.107", "Al -3.164 -1.107 -1.107", "Al 1.107 3.164 -1.107", "Al -1.107 3.164 1.107", "Al 1.107 -1.107 3.164", "Al -1.107 1.107 3.164"]}, "Cl bound to a vacancy on the Al site": {"place in the crystal, Å": [5.085, 5.085, 5.085], "nearest atoms, from there": ["Cl -0.366 0.441 -0.366", "Al 2.102 0.093 2.102", "Al -0.086 -2.17 -2.156", "Al -2.156 -2.17 -0.086", "Al 0.113 2.184 2.163", "Al 2.163 2.184 0.113", "Al -2.186 -0.133 -2.186", "La -3.041 0.975 0.994", "La 0.994 0.975 -3.041", "La 3.05 -0.999 -0.979", "La -0.979 -0.999 3.05", "La 0.996 -3.078 0.996", "La -1.012 3.182 -1.012", "Al -2.03 2.02 -4.043", "Al -4.043 2.02 -2.03", "Al -2.036 2.047 4.058", "Al 4.058 2.047 -2.036", "Al 4.064 -2.033 2.042", "Al 2.042 -2.033 4.064", "Al -2.039 4.065 2.045", "Al 2.045 4.065 -2.039", "Al -4.068 -2.047 2.038", "Al 2.038 -2.047 -4.068", "Al -2.048 -4.074 2.044", "Al 2.044 -4.074 -2.048"]}}, "run_times": ["r²SCAN relaxation of the perfect crystal in our DFT code (6 atoms): 13 s on 8 vCPUs (AMD EPYC).", "r²SCAN relaxations from several starts, without symmetry, in our DFT code, 3 runs (96 to 97 atoms): 774 to 2,026 s each on 16 vCPUs (AMD EPYC, AMD EPYC 9755, Intel Xeon).", "r²SCAN search for lower electronic states in our DFT code, 3 runs (96 to 97 atoms): 236 to 1,124 s each on 16 vCPUs (AMD EPYC, Intel Xeon).", "PBEsol stresses of the perfect crystal, for its volume, in our DFT code (6 atoms): 17 s on 8 vCPUs (AMD EPYC).", "PBEsol search for lower electronic states in our DFT code, 3 runs (96 to 97 atoms): 249 to 455 s each on 16 vCPUs (AMD EPYC, Intel Xeon).", "RPBE stresses of the perfect crystal, for its volume, in our DFT code (6 atoms): 27 s on 8 vCPUs (Intel Xeon).", "RPBE search for lower electronic states in our DFT code, 3 runs (96 to 97 atoms): 287 to 528 s each on 16 vCPUs (AMD EPYC, AMD EPYC 9755, AMD EPYC 9R45).", "r²SCAN relaxation in our DFT code, in which at least one calculation stopped for want of memory, 2 runs: 320 to 347 s each on 16 vCPUs (Intel Xeon).", "r²SCAN relaxation in our DFT code (193 atoms): 1,987 s on 32 vCPUs (Intel Xeon).", "r²SCAN residual resistivity in our DFT code, in which at least one calculation stopped for want of memory, 2 runs: 81 to 970 s each on 16 vCPUs (AMD EPYC, Intel Xeon).", "r²SCAN residual resistivity in our DFT code, 2 runs (192 to 193 atoms): 32 to 34 s each on one H100.", "PBEsol residual resistivity in our DFT code, 2 runs (192 to 193 atoms): 507 to 1,551 s each on 16 vCPUs (Intel Xeon).", "RPBE residual resistivity in our DFT code, in which at least one calculation stopped for want of memory, 2 runs: 105 to 471 s each on 16 vCPUs (Intel Xeon 6975P-C).", "RPBE residual resistivity in our DFT code, 2 runs (192 to 193 atoms): 24 to 30 s each on one H100.", "LAK stresses of the perfect crystal, for its volume, in our DFT code (6 atoms): 20 s on 8 vCPUs (Intel Xeon).", "LAK residual resistivity in our DFT code, in which at least one calculation stopped for want of memory, 2 runs: 129 to 276 s each on 16 vCPUs (Intel Xeon, Intel Xeon 6975P-C).", "LAK residual resistivity in our DFT code, 2 runs (192 to 193 atoms): 34 to 50 s each on one H100.", "r²SCAN residual resistivity in our DFT code, 6 runs (96 to 192 atoms): 112 to 303 s each on 16 vCPUs (AMD EPYC, Intel Xeon, Intel Xeon 6975P-C).", "r²SCAN single point on the perfect supercell in our DFT code, 2 runs (96 to 192 atoms): 15 to 34 s each on 16 vCPUs (AMD EPYC).", "PBEsol single point on the perfect supercell in our DFT code (192 atoms): 32 s on 16 vCPUs (AMD EPYC).", "RPBE single point on the perfect supercell in our DFT code (192 atoms): 42 s on 16 vCPUs (AMD EPYC).", "r²SCAN stresses of the perfect crystal, for its volume, in our DFT code (6 atoms): 16 s on 8 vCPUs (Intel Xeon).", "r²SCAN relaxation in our DFT code (192 atoms): 169 s on 16 vCPUs (AMD EPYC).", "RPBE residual resistivity in our DFT code (192 atoms): 620 s on 16 vCPUs (AMD EPYC 9755).", "LAK residual resistivity in our DFT code (192 atoms): 300 s on 16 vCPUs (AMD EPYC).", "r²SCAN relaxation in our DFT code (192 atoms): 35 s on one H100.", "PBEsol residual resistivity in our DFT code, in which at least one calculation stopped for want of memory: 186 s on 16 vCPUs (AMD EPYC 9755).", "PBEsol residual resistivity in our DFT code (192 atoms): 29 s on one H100."]}